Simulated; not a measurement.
{"formula": "MgRh2Cu", "space_group": "P4/mmm", "property": "relaxed structure and formation energy", "method": {"name": "r²SCAN", "program": "dft", "known_error": "On alloys and other crystals with few anions or none in our tests, it missed measured formation enthalpies by 0.05 eV per atom and volumes by 1.5% on average. Its competing phases and elements may have used any of our builds. Put on one zero, their energies agreed within 0.13 meV per atom in nine of ten, but about one magnetic run in fifty ended in another state."}, "notes": ["A learned potential took the relaxation's first steps, and DFT finished it. No distortion of lower symmetry was looked for, except any that an order of spins or orbitals brings, so the crystal may be unstable against one.", "The hull is built from a list of measured and predicted phases of these elements, in the same method. Most of those were relaxed by a learned potential and then loosely by DFT, which in a few left the potential's cell as it was.", "In our tests the cohesive energies of 22 transition metals missed by 0.4 eV per atom on average, and a compound carries its elements' errors in proportion.", "The states at the Fermi level are averaged over about 0.1 eV.", "The formation energy is relative to hcp Mg, fcc Rh and fcc Cu.", "Our list of phases has no other structure of this formula, so none was compared.", "The calculation leaves out spin–orbit coupling, which is strong on Rh, and can change or remove the moments, and with them the order and any gap."], "caution": "Some of these results are doubtful; see the notes after them.", "structure": {"cell": {"a": 4.211, "c": 3.062}, "sites": [["Mg", "1a", 0, 0, 0], ["Rh", "2e", 0, 0.5, 0.5], ["Cu", "1c", 0.5, 0.5, 0]], "relaxed_in": "r²SCAN", "before_relaxation": {"source": "a calculated one from the Alexandria database", "space_group": "P4/mmm", "cell": {"a": 4.251, "c": 3.114}, "sites": [["Mg", "1a", 0, 0, 0], ["Rh", "2e", 0, 0.5, 0.5], ["Cu", "1c", 0.5, 0.5, 0]]}}, "values": {"formation_energy_eV_per_atom": -0.171, "energy_above_hull_meV_per_atom": 80, "cohesive_energy_eV_per_atom": 4.29, "band_gap_eV": 0.0, "states_at_fermi_level_per_eV_per_atom": 0.71, "unenhanced_sommerfeld_coefficient_mJ_per_K2_per_mol_of_atoms": 1.67, "density_g_per_cm3": 8.98, "volume_Å3_per_atom": 13.58, "magnetic_order": "ferromagnetic", "kind_of_order_is_decided_in_this_method": true, "net_moment_μB_per_formula_unit": 0.89, "dimensions_of_bonding": 3, "is_polar": false, "nearest_neighbours_Å": {"Mg–Rh": 2.6, "Rh–Cu": 2.6}, "neighbours": {"Mg": "8 Rh at 2.60 Å, 4 Cu at 2.98 Å and 2 Mg at 3.06 Å", "Rh": "4 Mg at 2.60 Å, 4 Cu at 2.60 Å and 6 Rh (4 at 2.98 and 2 at 3.06 Å)", "Cu": "8 Rh at 2.60 Å, 4 Mg at 2.98 Å and 2 Cu at 3.06 Å"}, "lowest_mixture_of_other_formulas": [{"formula": "MgRh3", "space_group": "Imm2", "share_of_atoms": 0.5, "formation_energy_eV_per_atom": -0.267, "structure_is_from": "the Materials Project"}, {"formula": "MgRh", "space_group": "Pm-3m", "share_of_atoms": 0.25, "formation_energy_eV_per_atom": -0.467, "structure_is_from": "the Materials Project"}, {"formula": "Cu", "share_of_atoms": 0.25}], "energy_above_that_mixture_meV_per_atom": 80}, "notes_on_the_results": {"notes": ["DFT often gives a metal weak moments that the real one lacks, so this one's may not be real."]}, "run_times": {"relaxation_and_ground_state": ["The learned potential PET-MAD, first guess at the structure, which DFT may not use (4 atoms): 14 s on 4 vCPUs (Intel Xeon).", "r²SCAN single point, 5 runs: from 4 s (4 atoms, 588 k-points, light settings) to 18 s (8 atoms, 288 k-points, spin-polarised, light settings) on 4 vCPUs (Intel Xeon), summing to 39 s.", "r²SCAN relaxation (4 atoms, 686 k-points, spin-polarised, 4 steps): 13 s on 4 vCPUs (Intel Xeon).", "r²SCAN relaxation, 2 runs (4 atoms, 3,630 k-points): 9 s (6 steps) and 17 s (spin-polarised, 5 steps) on 16 vCPUs (Intel Xeon).", "r²SCAN single point, 5 runs (spin-polarised, light settings): from 29 s (4 atoms, 588 k-points) to 86 s (8 atoms, 294 k-points) on 4 vCPUs (Intel Xeon), summing to 3.7 min.", "r²SCAN single point with band energies (4 atoms, 3,630 k-points, bands at 354 k-points, spin-polarised): 15 s on 16 vCPUs (Intel Xeon).", "Together these used 30 vCPU-minutes."]}}